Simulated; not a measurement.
{"title": "On fluorinated α-Al₂O₃(0001), with 10.2 F per nm², HCOOH hands one HCOO to one Al atom, and leaves with one of the surface's halogen atoms", "sort": "barrier of a ligand exchange", "process": "A model of a step in thermal atomic layer etching. Materials and reagents are varied systematically, so this pair needn't be a known or workable etch.", "equation": "F* + HCOOH → HCOO* + HF", "notation": "A star marks what is bound to the surface. Each gas is the one written molecule, though some would condense or form dimers, as those of Al and Ga do strongly.", "surface": "fluorinated α-Al₂O₃(0001), with 10.2 F per nm². The reacting atom is one of the top Al atoms, chosen for its bonds to F. It starts with 2 O and 2 F as neighbours, of which 1 F is terminal. Only paths that hand the ligand to that atom were searched.", "series": [{"series": "On fluorides and fluorinated surfaces, HCOOH hands one HCOO to a metal atom, and leaves with one of the surface's halogen atoms", "what_changes": "the surface", "here": "fluorinated α-Al₂O₃(0001), with 10.2 F per nm²"}, {"series": "On surfaces of Al₂O₃ that end in a halide, HCOOH hands one HCOO to a metal atom, and leaves with one of the surface's halogen atoms", "what_changes": "the face or the site", "here": "fluorinated α-Al₂O₃(0001), with 10.2 F per nm²"}, {"series": "On fluorinated α-Al₂O₃(0001), with 10.2 F per nm², HL hands one L to one Al atom, and leaves with one of the surface's halogen atoms", "what_changes": "the ligand L", "here": "HCOO"}], "method": {"slab": "The slab was cut from the bulk crystal, with 4 Al–O₃–Al layers, of which the lowest is held. Some of the top layer's O were each exchanged for two F, at places that were sought with the learned potential PET-MAD and ranked in r²SCAN+rVV10. Its back has the same ending, which is held too. For this record DFT relaxed all but the 42 held atoms of the slab's 154 (Al₅₆O₇₀F₂₈), in a periodic cell of 12.58 by 12.58 Å at 120° (1.37 nm²) that is 25 Å high.", "dft": "Plane-wave PAW DFT, with a cutoff of 570 eV (around which the plane waves fade out), the Γ point alone, Gaussian smearing of 0.02 eV and a dipole correction. Each gas is one molecule in a box, at the same cutoff. Structures were converged on r²SCAN+rVV10's own forces, to 0.03 eV/Å unless a doubt says otherwise, by our optimiser, in which a learned potential only chooses the next point. Each energy is then a single point with a search for lower electronic states, magnetic ones included. The values in HSE06-D3(BJ), rev-vdW-DF2, RPBE and ωB97M-V are such single points on r²SCAN+rVV10's structures, and not those methods' own minima or saddles. RPBE has no dispersion term, so can put a state that dispersion binds, as it does a large adsorbed molecule, far too high.", "search": "Paths were searched with the potential PET-MAD (PET-MAD-S 1.6, learned from r²SCAN without spin), with D3(BJ) added. From 30 choices of reacting atoms it relaxed 285 poses with the bonds half made, tried to climb from 52 of them to saddles, and drove the bonds from 20 other starts, and found 20 paths, repeats included. The choices were of these sorts: H goes to a terminal F of the same Al atom; H goes to a terminal F that isn't bonded to that Al atom; H goes to a bridging F of the same Al atom; H goes to a bridging F that isn't bonded to that Al atom. 3 of the lowest paths were then tried in DFT. The record gives one that runs downhill from the gas if there is one, and otherwise the lowest, preferring those without side reactions. Each saddle has a negative curvature in DFT, and was followed down on both sides. A lower path, or another reaction altogether, may exist. Any barrier between the gas and the path's start wasn't searched for in DFT. Where a path's products lie above its saddle, it was ranked mostly by their energy in the potential. The potential also searched for deeper bound states, from about 30 starts in which the ligand had already passed. In r²SCAN+rVV10, none had a rise to the products over 0.1 eV above the path's largest.", "zero_point_terms": "They are harmonic, from the vibrations of 12 atoms at and around the reacting bonds, with all the others held.", "warnings": "The optimiser's points go through the program's interface for dynamics, which can warn of a trajectory's energy whenever the search jumps to an unrelated structure. A real change of electronic state at a given structure shows against its single point, and is then listed as a doubt."}, "known_errors": ["This sort missed our check against the temperatures at which chlorosilanes begin to exchange Cl for F on fluoride powders, which tests only an order. Over 14 cases, the path's highest point over the free reagent in r²SCAN+rVV10 put 16 of 22 like pairs (73%) in the measured order, where the mark was 75% and chance gives 50%. No other reagent or sort of surface was tested. Si(CH₃)₄, which doesn't react, lay above SiCl₄ on 5 of the 5 fluorides that have both values, where the mark was 5 of 6. No single step's measured barrier was found.", "A search with twice the effort and another seed led DFT to a highest saddle or a product over 0.1 eV lower in 8 of 28 repeated cases (by up to 1.19 eV), and to another sort of outcome in 3. On bare oxides alone, it found a lower one in 4 of 7. A finer k-mesh changed 14 cases' energies by 0.003 eV on average (0.4% of their mean size), and by at most 0.01.", "Molecules and crystals passed our check of the changes between like cases, against measured or tabulated enthalpies, which include the vibrations that these energies lack. r²SCAN+rVV10's mean errors, with their shares of the enthalpies' mean size, were 0.17 eV (5%) for 19 sublimations of halides, 0.10 eV (9%) for 13 gaseous dimers and adducts, 0.31 eV (33%) for 9 gas reactions that each exchange two to four F for Cl (half of it from InF₃ alone) and 0.33 eV (35%) for 4 reactions that form gaseous acetylacetonates. In the first two groups its values mostly lie above the enthalpies. On r²SCAN+rVV10's structures the four shares were 4, 8, 50 and 52% in HSE06-D3(BJ); 11, 10, 39 and 46% in rev-vdW-DF2; 43, 42, 41 and 53% in RPBE; 4, 5, 35 and 24% in ωB97M-V.", "Energies are electronic ones, extrapolated to no smearing, with no zero-point, thermal or entropy terms and no spin–orbit coupling. They hold for this slab and coverage, and the slab's size wasn't varied for this case."], "reacting_bonds": {"site_and_mechanism": "H goes to a terminal F that isn't bonded to that Al atom", "bonds_to_form": ["O158–Al144", "H155–F151"], "bonds_to_break": ["H155–O156"]}, "outcome": "One saddle was found on the path. The step's largest rise is from the adsorbed complex to the products apart.", "values": [{"quantity": "barrier", "definition": "The energy of the saddle less that of the adsorbed complex. The path itself starts 0.32 eV above the latter, and no barrier between those two was calculated.", "eV": {"r²SCAN+rVV10": 1.23, "HSE06-D3(BJ)": 1.3, "rev-vdW-DF2": 1.21, "RPBE": 1.41, "ωB97M-V": 1.29}, "agreement": "The slab's 4 methods with dispersion span 0.09 eV, or 7% of r²SCAN+rVV10's value.", "zero_point_term_to_add_eV": {"r²SCAN+rVV10": -0.14}}, {"quantity": "saddle's energy from the gas", "definition": "The energy of the saddle less that of the reactants apart. It's negative where the saddle lies below the gas's level.", "eV": {"r²SCAN+rVV10": -0.5, "HSE06-D3(BJ)": -0.32, "rev-vdW-DF2": -0.28, "RPBE": 0.54, "ωB97M-V": -0.4}, "agreement": "The slab's 4 methods with dispersion agree on the sign, and span 0.22 eV, or 44% of r²SCAN+rVV10's value. RPBE, without dispersion, has the opposite sign to r²SCAN+rVV10.", "zero_point_term_to_add_eV": {"r²SCAN+rVV10": -0.05}}, {"quantity": "reverse barrier", "definition": "The energy of the saddle less that of the path's end.", "eV": {"r²SCAN+rVV10": 0.89, "HSE06-D3(BJ)": 0.86, "rev-vdW-DF2": 0.77, "RPBE": 0.61, "ωB97M-V": 0.93}, "agreement": "The slab's 4 methods with dispersion span 0.16 eV, or 18% of r²SCAN+rVV10's value.", "zero_point_term_to_add_eV": {"r²SCAN+rVV10": -0.07}}, {"quantity": "largest rise", "definition": "Each method's own largest rise from one state to a later one, between the reactants and the products, among the states that it calculated. In r²SCAN+rVV10 it's from the adsorbed complex to the products apart.", "eV": {"r²SCAN+rVV10": 1.36, "HSE06-D3(BJ)": 1.3, "rev-vdW-DF2": 1.28, "RPBE": 1.41, "ωB97M-V": 1.29}, "agreement": "The slab's 4 methods with dispersion span 0.08 eV, or 6% of r²SCAN+rVV10's value.", "zero_point_term_to_add_eV": {"r²SCAN+rVV10": -0.13}}, {"quantity": "adsorption energy", "definition": "The energy of the adsorbed complex less that of the reactants apart. It's negative where the gas binds, before it reacts. Only places near the reacting sites were searched.", "eV": {"r²SCAN+rVV10": -1.73, "HSE06-D3(BJ)": -1.62, "rev-vdW-DF2": -1.5, "RPBE": -0.87, "ωB97M-V": -1.7}, "agreement": "The slab's 4 methods with dispersion agree on the sign, and span 0.23 eV, or 13% of r²SCAN+rVV10's value. RPBE, without dispersion, has the same sign as r²SCAN+rVV10.", "zero_point_term_to_add_eV": {"r²SCAN+rVV10": 0.09}}, {"quantity": "reaction energy", "definition": "The energy of the products apart less that of the reactants apart. It's negative where the step releases energy. The surface after was relaxed from this path's end, and may not be in its lowest form.", "eV": {"r²SCAN+rVV10": -0.37, "HSE06-D3(BJ)": -0.35, "rev-vdW-DF2": -0.22, "RPBE": 0.25, "ωB97M-V": -0.41}, "agreement": "The slab's 4 methods with dispersion agree on the sign, and span 0.19 eV, or 51% of r²SCAN+rVV10's value. RPBE, without dispersion, has the opposite sign to r²SCAN+rVV10.", "zero_point_term_to_add_eV": {"r²SCAN+rVV10": -0.05}}, {"quantity": "reaction energy before anything leaves", "definition": "The energy of the path's end less that of the reactants apart.", "eV": {"r²SCAN+rVV10": -1.39, "HSE06-D3(BJ)": -1.18, "rev-vdW-DF2": -1.06, "RPBE": -0.07, "ωB97M-V": -1.33}, "agreement": "The slab's 4 methods with dispersion agree on the sign, and span 0.33 eV, or 24% of r²SCAN+rVV10's value. RPBE, without dispersion, has the same sign as r²SCAN+rVV10.", "zero_point_term_to_add_eV": {"r²SCAN+rVV10": 0.02}}, {"quantity": "desorption energy of what leaves", "definition": "The energy of the products apart less that of the path's end. It includes the surface's relaxation afterwards, and no barrier to it was searched for.", "eV": {"r²SCAN+rVV10": 1.02, "HSE06-D3(BJ)": 0.83, "rev-vdW-DF2": 0.84, "RPBE": 0.32, "ωB97M-V": 0.92}, "agreement": "The slab's 4 methods with dispersion agree on the sign, and span 0.19 eV, or 19% of r²SCAN+rVV10's value. RPBE, without dispersion, has the same sign as r²SCAN+rVV10.", "zero_point_term_to_add_eV": {"r²SCAN+rVV10": -0.06}}], "rate_constants": {"about": "log₁₀ of rates in s⁻¹ over one saddle at one site, by harmonic transition-state theory. Each takes its method's energies, and r²SCAN+rVV10's quantum vibrations of the atoms that the zero-point terms cover, with those under 50 cm⁻¹ raised to that. The spread is that of the methods with dispersion. It isn't the whole error, since tunnelling, other paths, anharmonic motion and the other atoms' entropy are left out. None is given where a barrier is too low for the theory, or from a molecule that the method binds by under 3kT. They haven't been checked against measurements, and aren't rates of growth or etching.", "tables": [{"of": "From the gas over the saddle. It's for a free site and an ideal gas at 1 Torr, and holds while adsorbed molecules mostly desorb again. None is given where they would mostly fill the site. The products lie above this saddle, so the whole step can be far slower.", "rates": [{"celsius": 350, "log10_per_second": {"r²SCAN+rVV10": null, "HSE06-D3(BJ)": null, "rev-vdW-DF2": 3.3, "RPBE": -3.4, "ωB97M-V": null}}]}, {"of": "From the adsorbed complex over the saddle. The molecule can desorb instead, so this doesn't rank gases by how readily they react. The products lie above this saddle, so the whole step can be far slower.", "rates": [{"celsius": 150, "log10_per_second": {"r²SCAN+rVV10": -0.2, "HSE06-D3(BJ)": -1.1, "rev-vdW-DF2": 0.0, "RPBE": -2.3, "ωB97M-V": -1.0}, "spread_in_decades": 1.1}, {"celsius": 250, "log10_per_second": {"r²SCAN+rVV10": 2.4, "HSE06-D3(BJ)": 1.7, "rev-vdW-DF2": 2.5, "RPBE": 0.6, "ωB97M-V": 1.7}, "spread_in_decades": 0.8}, {"celsius": 350, "log10_per_second": {"r²SCAN+rVV10": 4.1, "HSE06-D3(BJ)": 3.5, "rev-vdW-DF2": 4.2, "RPBE": 2.6, "ωB97M-V": 3.6}, "spread_in_decades": 0.7}]}, {"of": "Backwards from the path's end over the saddle. The molecule can desorb instead, so this doesn't rank gases by how readily they react.", "rates": [{"celsius": 150, "log10_per_second": {"r²SCAN+rVV10": 3.3, "HSE06-D3(BJ)": 3.6, "rev-vdW-DF2": 4.6, "RPBE": 6.6, "ωB97M-V": 2.8}, "spread_in_decades": 1.8}, {"celsius": 250, "log10_per_second": {"r²SCAN+rVV10": 5.2, "HSE06-D3(BJ)": 5.5, "rev-vdW-DF2": 6.3, "RPBE": 7.9, "ωB97M-V": 4.8}, "spread_in_decades": 1.5}, {"celsius": 350, "log10_per_second": {"r²SCAN+rVV10": 6.5, "HSE06-D3(BJ)": 6.7, "rev-vdW-DF2": 7.4, "RPBE": 8.8, "ωB97M-V": 6.2}, "spread_in_decades": 1.2}]}]}, "notes": ["The potential also found a route to the products apart with no saddle, whose top it puts at -0.3 eV, so the gas may be able to leave without crossing this one."], "states": {"about": "All of these are r²SCAN+rVV10's, unless a key names another method. An atom's number is its place in the cell, and a bonded neighbour is any atom within about 1.3 times the sum of the covalent radii, which at a saddle can be a mere contact. Energies count from the surface before the step, with any arriving gas far away. An imaginary wavenumber is from DFT's curvature along a direction that the optimiser's model gave, so its size is a lower limit. Stiff vibrations are the harmonic ones above 1300 cm⁻¹, of the atoms around the reacting bonds alone. A slab's gap and edges are those of the whole thin slab at its k-points, surface states and underside included, so they aren't the material's own. Where a molecule has no bound empty level, its LUMO is a state of its box. The dipole is the whole cell's, and is positive where its positive end is on top. A bond is called parted once it's over a fifth longer than at first, so its atoms can still be bonded neighbours.", "in_order": [{"state": "the surface before the step", "is": "a minimum", "bonded_neighbours_Å": {"Al144": "F153 1.63, F137 1.87, O130 1.75, O125 1.75", "F151": "Al146 1.63"}, "bader_charges_e": {"Al144": 2.6, "F151": -0.86}, "gap_eV": {"r²SCAN+rVV10": 6.53, "HSE06-D3(BJ)": 7.62}, "band_edges_from_the_vacuum_eV": {"r²SCAN+rVV10": {"highest_filled": -10.26, "lowest_empty": -3.72}, "HSE06-D3(BJ)": {"highest_filled": -11.18, "lowest_empty": -3.55}}, "dipole_e_Å": -0.01}, {"state": "the arriving gas", "is": "a molecule of CH₂O₂", "lengths_Å": {"H155–O156": 0.97}, "stiff_vibrations_per_cm": [1302, 1403, 1809, 3031, 3710], "bonded_neighbours_Å": {"H155": "O156 0.97", "O156": "H155 0.97, C157 1.34", "O158": "C157 1.20"}, "bader_charges_e": {"H155": 0.59, "O156": -1.15, "O158": -1.21}, "homo_lumo_gap_eV": {"r²SCAN+rVV10": 6.06, "HSE06-D3(BJ)": 7.47}}, {"state": "the adsorbed complex", "is": "a minimum off the path, the lowest that was found with the gas whole, which may lie at another site", "energy_eV": -1.73, "lengths_Å": {"H155–O156": 0.99, "O158–Al144": 1.88, "H155–F151": 1.62}, "stiff_vibrations_per_cm": [1397, 1459, 1679, 3137, 3262], "bonded_neighbours_Å": {"Al144": "F153 1.66, F137 2.32, O130 1.77, O125 1.78, O158 1.88", "F151": "Al146 1.66", "H155": "O156 0.99", "O156": "H155 0.99, C157 1.28", "O158": "C157 1.24, Al144 1.88"}, "bader_charges_e": {"Al144": 2.6, "F151": -0.87, "H155": 0.68, "O156": -1.19, "O158": -1.35, "sum over the atoms from the gas": 0.02}, "gap_eV": {"r²SCAN+rVV10": 5.74, "HSE06-D3(BJ)": 7.12}, "dipole_e_Å": 0.9, "other_bonds_since_the_reactants": "F137–Al144 parted"}, {"state": "the path's start", "is": "a minimum", "energy_eV": -1.41, "lengths_Å": {"O158–Al144": 1.9, "H155–F151": 4.14, "H155–O156": 0.98}, "other_bonds_since_the_reactants": "F137–Al144 parted"}, {"state": "the saddle", "is": "a saddle", "energy_eV": -0.5, "lengths_Å": {"O158–Al144": 1.93, "H155–F151": 1.27, "H155–O156": 1.13}, "angles_deg": {"O156–H155–F151": 130}, "imaginary_wavenumber_per_cm": 581, "stiff_vibrations_per_cm": [1424, 1781, 2060, 3103], "bonded_neighbours_Å": {"Al144": "F153 1.65, F137 2.26, O125 1.77, O130 1.77, O158 1.93", "F151": "H155 1.27, Al146 1.80", "H155": "O156 1.13, F151 1.27", "O156": "H155 1.13, C157 1.32, Al146 1.99", "O158": "C157 1.21, Al144 1.93"}, "bader_charges_e": {"Al144": 2.61, "F151": -0.81, "H155": 0.69, "O156": -1.32, "O158": -1.31}, "gap_eV": {"r²SCAN+rVV10": 4.79, "HSE06-D3(BJ)": 6.18}, "dipole_e_Å": 1.11, "other_bonds_since_the_reactants": "Al146–O156 formed, and F137–Al144 parted"}, {"state": "the path's end", "is": "a minimum", "energy_eV": -1.39, "lengths_Å": {"O158–Al144": 1.83, "H155–F151": 1.0, "H155–O156": 3.43}, "stiff_vibrations_per_cm": [1421, 1442, 1660, 2561, 3078], "bonded_neighbours_Å": {"Al144": "F153 1.65, O130 1.77, O125 1.78, O158 1.83", "F151": "H155 1.00, Al146 1.92", "H155": "F151 1.00", "O156": "C157 1.27, Al146 1.78", "O158": "C157 1.24, Al144 1.83"}, "bader_charges_e": {"Al144": 2.61, "F151": -0.81, "H155": 0.77, "O156": -1.38, "O158": -1.37}, "gap_eV": {"r²SCAN+rVV10": 5.58, "HSE06-D3(BJ)": 6.96}, "dipole_e_Å": 1.07, "other_bonds_since_the_reactants": "Al146–O156 formed, and F137–Al144 parted"}, {"state": "the surface after the step", "is": "a minimum", "lengths_Å": {"O158–Al144": 1.86}, "stiff_vibrations_per_cm": [1391, 1434, 1656, 3099], "bonded_neighbours_Å": {"Al144": "F153 1.64, O125 1.78, O130 1.78, O158 1.86", "O156": "C157 1.28, Al146 1.76", "O158": "C157 1.24, Al144 1.86"}, "bader_charges_e": {"Al144": 2.61, "O156": -1.38, "O158": -1.36}, "gap_eV": {"r²SCAN+rVV10": 5.48, "HSE06-D3(BJ)": 6.85}, "band_edges_from_the_vacuum_eV": {"r²SCAN+rVV10": {"highest_filled": -9.13, "lowest_empty": -3.65}, "HSE06-D3(BJ)": {"highest_filled": -10.02, "lowest_empty": -3.17}}, "dipole_e_Å": 0.84, "other_bonds_since_the_reactants": "Al146–O156 formed, and F137–Al144 parted"}, {"state": "the leaving gas", "is": "a molecule of HF", "lengths_Å": {"H155–F151": 0.92}, "stiff_vibrations_per_cm": [4093], "bonded_neighbours_Å": {"F151": "H155 0.92", "H155": "F151 0.92"}, "bader_charges_e": {"F151": -0.72, "H155": 0.72}, "homo_lumo_gap_eV": {"r²SCAN+rVV10": 9.74, "HSE06-D3(BJ)": 10.74}}]}, "structures": {"about": "Positions in Å of the reacting groups and the atoms that hold them, with the vacuum along +z. The minima and saddles are r²SCAN+rVV10's. The slab is periodic in its plane, so two bonded atoms may be printed a cell apart.", "the path's start": "O125 6.84 0.41 14.76; O130 4.07 -0.04 14.78; F137 5.08 2.65 14.64; Al144 5.37 0.67 15.75; Al146 6.27 -3.81 15.48; F151 6.33 -3.56 17.10; F153 5.11 1.80 16.93; H155 8.37 -0.09 18.07; O156 7.50 0.17 17.71; C157 6.64 -0.80 17.71; O158 5.64 -0.73 17.00; H159 6.82 -1.68 18.33", "the saddle": "O125 6.86 0.39 14.78; O130 4.08 -0.03 14.77; F137 5.07 2.63 14.66; Al144 5.39 0.67 15.73; Al146 6.29 -3.92 15.55; F151 6.40 -4.96 17.01; F153 5.38 1.78 16.95; H155 6.17 -3.87 17.61; O156 6.09 -2.82 17.19; C157 5.44 -1.77 17.66; O158 5.33 -0.76 17.02; H159 5.03 -1.89 18.67", "the path's end": "O125 6.86 0.39 14.79; O130 4.08 -0.06 14.79; F137 5.09 2.69 14.66; Al144 5.41 0.52 15.81; Al146 6.32 -4.00 15.65; F151 6.46 -5.42 16.93; F153 5.14 1.68 16.95; H155 6.72 -6.39 16.98; O156 6.50 -2.97 17.10; C157 6.42 -1.75 17.45; O158 5.68 -0.91 16.91; H159 7.04 -1.46 18.30"}, "run_times": ["search for a molecule's low forms with the learned potential OrbMol-v2, 2 runs (2 to 5 atoms): 11 to 16 s each on 8 vCPUs (AMD EPYC).", "search for the step's paths with the learned potential PET-MAD and D3(BJ) (159 atoms): 11,605 s on 16 vCPUs (Intel Xeon).", "r²SCAN+rVV10 relaxation, with the learned potential PET-MAD choosing the steps, 11 runs (154 to 159 atoms): 94 to 509 s each on 16 vCPUs (AMD EPYC, Intel Xeon).", "r²SCAN+rVV10 single point, with a search for lower electronic states, 13 runs (154 to 159 atoms): 62 to 178 s each on 16 vCPUs (AMD EPYC, AMD EPYC 9755, Intel Xeon, Intel Xeon 6975P-C).", "r²SCAN+rVV10 relaxation of a molecule in the DFT code, with the learned potential PET-MAD choosing the steps, 3 runs (2 to 5 atoms): 12 to 20 s each on 8 vCPUs (AMD EPYC).", "r²SCAN+rVV10 single point of a molecule in the DFT code, with a search for lower electronic states, 5 runs (2 to 5 atoms): 14 to 40 s each on 8 vCPUs (AMD EPYC).", "r²SCAN+rVV10 search for saddles and their ends in the DFT code, with the learned potential PET-MAD choosing the steps (159 atoms): 5,490 s on 16 vCPUs (AMD EPYC).", "rev-vdW-DF2 single point of a molecule in the DFT code, with a search for lower electronic states, 4 runs (2 to 5 atoms): 14 to 31 s each on 8 vCPUs (AMD EPYC).", "RPBE single point of a molecule in the DFT code, with a search for lower electronic states, 4 runs (2 to 5 atoms): 8 to 21 s each on 8 vCPUs (AMD EPYC).", "HSE06-D3(BJ) single point of a molecule in the DFT code, with a search for lower electronic states, 4 runs (2 to 5 atoms): 13 to 81 s each on 8 vCPUs (AMD EPYC, Intel Xeon).", "ωB97M-V single point of a molecule in the DFT code, with a search for lower electronic states, 4 runs (2 to 5 atoms): 36 to 93 s each on 8 vCPUs (AMD EPYC).", "rev-vdW-DF2 single point, with a search for lower electronic states, 3 runs (154 to 157 atoms): 41 to 103 s each on 16 vCPUs (AMD EPYC, Intel Xeon).", "RPBE single point, with a search for lower electronic states, 3 runs (154 to 157 atoms): 46 to 54 s each on 16 vCPUs (AMD EPYC).", "HSE06-D3(BJ) single point, with a search for lower electronic states (154 atoms): 692 s on 16 vCPUs (Intel Xeon).", "ωB97M-V single point, with a search for lower electronic states (154 atoms): 1,827 s on 16 vCPUs (Intel Xeon).", "rev-vdW-DF2 single points on 4 structures in the DFT code, with a search for lower electronic states (159 atoms): 184 s on 16 vCPUs (AMD EPYC).", "RPBE single points on 4 structures in the DFT code, with a search for lower electronic states (159 atoms): 249 s on 16 vCPUs (Intel Xeon).", "HSE06-D3(BJ) single points on 4 structures in the DFT code, with a search for lower electronic states (159 atoms): 73 s on one H100.", "ωB97M-V single points on 4 structures in the DFT code, with a search for lower electronic states (159 atoms): 131 s on one H100.", "r²SCAN+rVV10 force constants by finite differences in the DFT code, 5 runs (154 to 159 atoms): 526 to 651 s each on 16 vCPUs (AMD EPYC, Intel Xeon).", "r²SCAN+rVV10 force constants by finite differences in the DFT code, 2 runs (2 to 5 atoms): 41 to 152 s each on 8 vCPUs (AMD EPYC).", "search for bound states with the learned potential PET-MAD and D3(BJ) (159 atoms): 448 s on 16 vCPUs (AMD EPYC).", "HSE06-D3(BJ) single point, with a search for lower electronic states (154 atoms): 18 s on one H200.", "ωB97M-V single point, with a search for lower electronic states (154 atoms): 31 s on one H200.", "search for low forms with the learned potential PET-MAD and D3(BJ) (157 atoms): 1,570 s on 16 vCPUs (Intel Xeon).", "HSE06-D3(BJ) single point, with a search for lower electronic states (157 atoms): 26 s on one H100.", "ωB97M-V single point, with a search for lower electronic states (157 atoms): 36 s on one H100.", "r²SCAN+rVV10 relaxation of a molecule in the DFT code, with the learned potential OrbMol-v2 choosing the steps, 2 runs (2 to 5 atoms): 12 to 16 s each on 16 vCPUs (AMD EPYC)."]}